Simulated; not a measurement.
{"stack_from_the_bottom_up": "Rh(111) | 4 atomic planes of W2N(001) | Rh(111)", "subject": "The electrical resistance and the adhesion of a thin crystalline layer between two conductors, as at the floor of a via in a chip's wiring.", "series": ["Conductors on both sides of 4 atomic planes of W2N(001) (what changes is the conductor, and with it the match of the lattices)", "Liners between two crystals of Rh(111) (what changes is the liner, which is one sheet, a film of about 1 nm, or a few such films)"], "method": {"structure": "Plane-wave PAW r²SCAN in our DFT code, at 0 K, with a smooth cutoff centred on 510 eV and no spin–orbit coupling. The slab has 210 atoms and 93 Å², with vacuum beyond it and a dipole correction. Its crystals share one plane lattice, at which each bulk was relaxed along the normal. Each lead's outer planes keep that bulk's spacing, and the upper ones move as one block. The rest was relaxed with 10 k-points in the plane and 0.2 eV of Gaussian smearing, without spin.", "search": "The learned potentials PET-MAD-XS and PET-MAD proposed forms, in 990 relaxations and short anneals. Those varied each crystal's translation and twin, and the number of each lead's atoms at its face (by whole formula units), which come from or go to its bulk. The first, independent searches ended 0.00 and 0.04 J/m² over PET-MAD's lowest, and others went on from their forms, so a lower one may well exist. r²SCAN relaxed 7 forms, and the lowest that kept both leads' crystals whole is given. The faces, their terminations and orientation, and the repeat were chosen, and not searched. The interfaces were kept sharp, so mixing and reaction weren't tried.", "resistance": "Landauer transmission at zero bias between two semi-infinite perfect crystals, from plane-wave PAW DFT in our DFT code, in r²SCAN, PBEsol and LAK (the meta-GGA of Lebeda, Aschebrock and Kümmel), all on one structure. The junction's potential comes from a slab of 360 atoms, with about 15 Å or more of each crystal, k-points that span 38 Å or more, a Gaussian smearing of 0.1 eV and no search for lower electronic states. Each crystal's potential comes from a bulk run of its own. The plane waves fade out smoothly around 510 eV in r²SCAN, 480 eV in PBEsol and 570 eV in LAK. The conductance per area, G, is averaged over the electrons' energies at 300 K, with the atoms at rest, and is summed over 52 inequivalent k-points in r²SCAN, on a fixed mesh of 10×10. With G₁ and G₂ the perfect crystals' ballistic conductances, the specific resistance is 1/G − (1/G₁ + 1/G₂)/2, a formula that takes the arriving electrons' directions to be randomised. 1 fΩ m² is 10⁻¹⁵ Ω m².", "adhesion": "The work of adhesion parts two materials. A bare lead is left with a perfect, pure face, for which any atoms come from or go to its bulk, and a film stays on its other side. The stack has the same layers from both ends, so only its upper side was parted. Each half keeps the stack's plane lattice, and was shaken and relaxed by r²SCAN, with no search for reconstructions. The energies are single points with 20 k-points and 0.15 eV of smearing, extrapolated to none, each with a search for lower electronic states, which tries other magnetic orders in r²SCAN only. PBEsol and RPBE use r²SCAN's structures, scaled evenly to their own mean volume of the two leads."}, "checks_and_errors": {"resistance": "This method missed its lab check. On sharp joins of 27 pairs of elemental metals, the main method differed from the resistances measured in cold, mostly sputtered multilayers by a factor of 1.8 on average, with 16 too high, and several off by over threefold. A magnet counted by a quarter of the sum of its two spins' resistances. Without the 4 pairs that mix most in those samples the mean factor was 1.6. Where two pairs' measurements differ by over 75%, it ordered them rightly 83% of the time. Through a layer of h-BN it was many orders of magnitude under the one measurement, whose transferred sheet may not have been in clean contact. We found no usable measurement for a conducting liner, a residue or a compound's join. As a second code, SIESTA with TBtrans repeated 88 of our smaller junctions in PBEsol, on the same structures and by the same formula. Of those, 53 had a liner or residue, and 81 were drawn at random. It gave no result on 2 more. It hadn't finished 2 more. Our DFT code's whole resistance differed from SIESTA's by a median 1.9%, and by at most 17%.", "adhesion": "Works of adhesion missed our lab check, on 12 similar pairs, nearly all with Cu. Clean cells at 0 K differed from the measurements, most of which were made hot, by 99% of their size on average (10 too high).", "our_tests_of_these_stacks": "In 12 stacks, longer leads with refined k-points moved the resistance by under 4%, but by 9% through graphene. In eight, denser k-points moved the work by under 1%. Relaxing 4 Å more of each lead moved the work by up to 3%, and the resistance by up to 4% in six joins and by 5, 9 and 21% through three crystalline films. In 11 such stacks drawn at random, a search of twice the effort from another seed found a form over 0.01 J/m² lower once, by 0.08 J/m². The match matters more: Mo(001) | TiN(001) | Mo(001) had about three times the resistance and twice the adhesion with Mo[100] along TiN[110], atom for atom, as with their cube axes aligned, at 8:9 cells.", "limits": "The film has no vacancies or grain boundaries, and its atoms are at rest, so it lacks a real film's own resistivity, and its resistance needn't rise with its thickness. A real liner is often amorphous, off its formula or oxidised. A small repeat has no widely spaced misfit dislocations, and fixes the crystals' orientation and strain."}, "layers_in_r²SCAN": {"lower Rh": {"crystal": "fcc", "surface_cells": 15, "principal_strains_in_the_plane_percent": [0.3, -1.0], "strain_along_the_normal_percent": 0.2}, "W2N": {"crystal": "fcc metal with ordered N in half of its octahedral holes", "surface_cells": 5, "principal_strains_in_the_plane_percent": [2.0, -0.6], "height_from_its_lowest_atom_to_its_highest_A": 6.37, "mean_and_largest_distance_of_an_atom_from_its_crystal's_site_A": [0.2, 1.45], "least_angle_between_its_closest_rows_of_metal_atoms_and_those_of_the_crystal_below_deg": 4}, "upper Rh": {"crystal": "fcc", "surface_cells": 15, "principal_strains_in_the_plane_percent": [0.3, -1.0], "strain_along_the_normal_percent": 0.2, "least_angle_between_its_closest_rows_of_metal_atoms_and_those_of_the_crystal_below_deg": 4, "orientation": "the lower lead's"}, "atoms_added_to_the_lower_and_the_upper_lead's_perfect_face": [0, 0]}, "resistance": {"by_method": {"r²SCAN": {"specific_resistance_fOhm_m2": 2.66, "conductance_per_fOhm_m2": 0.322, "perfect_crystal's_ballistic_conductance_per_fOhm_m2": 2.23, "percent_of_channels_reflected": 85.6, "change_in_the_resistance_on_every_other_k_point_percent": -0.1}, "PBEsol": {"specific_resistance_fOhm_m2": 2.49, "conductance_per_fOhm_m2": 0.3403, "perfect_crystal's_ballistic_conductance_per_fOhm_m2": 2.22, "percent_of_channels_reflected": 84.7, "change_in_the_resistance_on_every_other_k_point_percent": -0.8}, "LAK": {"specific_resistance_fOhm_m2": 2.82, "conductance_per_fOhm_m2": 0.3061, "perfect_crystal's_ballistic_conductance_per_fOhm_m2": 2.25, "percent_of_channels_reflected": 86.4, "change_in_the_resistance_on_every_other_k_point_percent": -0.1}}, "range_across_methods_as_percent_of_their_mean": 12.6, "what_it_adds_to_a_via_of_10_by_10_nm_in_r²SCAN_ohm": 26.6}, "adhesion": {"W2N | upper Rh": {"work_of_adhesion_J_m2": {"r²SCAN": 4.13, "PBEsol": 4.25, "RPBE": 3.39}, "work_functions_of_the_parted_faces_in_r²SCAN_eV": {"lower half": 3.77, "upper half": 5.15}}}, "with_copper_for_comparison": {"Cu(111) | 4 atomic planes of W2N(001) | Cu(111)": {"specific_resistance_fOhm_m2": {"r²SCAN": 2.09, "PBEsol": 2.03, "LAK": 2.14}, "work_of_adhesion_J_m2": {"r²SCAN": 2.72, "PBEsol": 2.92, "RPBE": 2.08}}}, "bonds_and_charges_in_r²SCAN": {"lower Rh | W2N": {"spacing_of_the_two_first_layers_A": 2.31, "their_ranges_of_heights_A": [0.55, 0.6], "pairs_of_the_two_materials": {"Rh-N": {"shortest_A": 2.52, "within_2.56_A": {"per_nm2": 1.1, "mean_A": 2.52}}, "Rh-W": {"shortest_A": 2.36, "within_3.44_A": {"per_nm2": 37.6, "mean_A": 2.81}}}, "atoms_at_the_interface": {"lower Rh": {"Rh": {"atoms": 15, "mean_bader_charge_e": -0.22, "mean_hirshfeld_moment_muB": -0.01}}, "W2N": {"W": {"atoms": 10, "mean_bader_charge_e": 1.09, "mean_hirshfeld_moment_muB": 0.01}, "N": {"atoms": 5, "mean_bader_charge_e": -1.54, "mean_hirshfeld_moment_muB": 0.0}}}}, "W2N | upper Rh": {"spacing_of_the_two_first_layers_A": 2.31, "their_ranges_of_heights_A": [0.6, 0.55], "pairs_of_the_two_materials": {"N-Rh": {"shortest_A": 2.52, "within_2.56_A": {"per_nm2": 1.1, "mean_A": 2.52}}, "W-Rh": {"shortest_A": 2.36, "within_3.44_A": {"per_nm2": 37.6, "mean_A": 2.81}}}, "atoms_at_the_interface": {"W2N": {"W": {"atoms": 10, "mean_bader_charge_e": 1.09, "mean_hirshfeld_moment_muB": 0.01}, "N": {"atoms": 5, "mean_bader_charge_e": -1.54, "mean_hirshfeld_moment_muB": 0.0}}, "upper Rh": {"Rh": {"atoms": 15, "mean_bader_charge_e": -0.22, "mean_hirshfeld_moment_muB": -0.01}}}}, "the leads' deeper relaxed planes": {"lower Rh": {"Rh": {"atoms": 30, "mean_bader_charge_e": 0.0, "mean_hirshfeld_moment_muB": -0.07}}, "upper Rh": {"Rh": {"atoms": 30, "mean_bader_charge_e": 0.0, "mean_hirshfeld_moment_muB": -0.07}}}, "net_bader_charge_e_per_nm2": {"lower Rh": -3.6, "W2N": 7.2, "upper Rh": -3.6}}, "notes": ["The W2N is partly rebuilt, with its atoms 0.2 Å from its crystal's sites on average, and up to 1.4 Å.", "r²SCAN found moments of up to 0.4 μB in the stack, 0.4 μB in the lower half and 0.4 μB in the upper half, counting the slab's far faces. The other methods' single points lost them, so those moments may be an artefact of r²SCAN."], "structure": {"about": "The relaxed slab. Its first 30 atoms and its next 30 are perfect crystal, which the lower and the upper lead continue.", "cell_A": [[9.6564, 0.0, 0.0], [0.2485, 9.6516, 0.0], [0.0, 0.0, 42.0]], "atoms_A": [["Rh", 2.879, 4.73, 8.698], ["Rh", 3.589, 7.304, 8.698], ["Rh", 4.051, 0.226, 8.698], ["Rh", 4.761, 2.8, 8.698], ["Rh", 5.471, 5.374, 8.698], ["Rh", 6.181, 7.948, 8.698], ["Rh", 6.642, 0.87, 8.698], ["Rh", 7.352, 3.444, 8.698], ["Rh", 8.062, 6.017, 8.698], ["Rh", 8.773, 8.591, 8.698], ["Rh", 9.234, 1.513, 8.698], ["Rh", 0.288, 4.087, 8.698], ["Rh", 0.998, 6.661, 8.698], ["Rh", 1.708, 9.235, 8.698], ["Rh", 2.169, 2.157, 8.698], ["Rh", 2.484, 6.227, 6.5], ["Rh", 3.194, 8.801, 6.5], ["Rh", 3.656, 1.723, 6.5], ["Rh", 4.366, 4.297, 6.5], ["Rh", 5.076, 6.871, 6.5], ["Rh", 5.786, 9.444, 6.5], ["Rh", 6.247, 2.367, 6.5], ["Rh", 6.957, 4.94, 6.5], ["Rh", 7.667, 7.514, 6.5], ["Rh", 8.129, 0.436, 6.5], ["Rh", 8.839, 3.01, 6.5], ["Rh", 9.549, 5.584, 6.5], ["Rh", 0.603, 8.158, 6.5], ["Rh", 1.064, 1.08, 6.5], ["Rh", 1.774, 3.654, 6.5], ["Rh", 2.506, 6.131, 32.519], ["Rh", 3.216, 8.705, 32.519], ["Rh", 3.678, 1.627, 32.519], ["Rh", 4.388, 4.201, 32.519], ["Rh", 5.098, 6.774, 32.519], ["Rh", 5.808, 9.348, 32.519], ["Rh", 6.269, 2.27, 32.519], ["Rh", 6.979, 4.844, 32.519], ["Rh", 7.689, 7.418, 32.519], ["Rh", 8.151, 0.34, 32.519], ["Rh", 8.861, 2.914, 32.519], ["Rh", 9.571, 5.488, 32.519], ["Rh", 0.624, 8.061, 32.519], ["Rh", 1.086, 0.983, 32.519], ["Rh", 1.796, 3.557, 32.519], ["Rh", 2.901, 4.634, 34.717], ["Rh", 3.611, 7.208, 34.717], ["Rh", 4.073, 0.13, 34.717], ["Rh", 4.783, 2.704, 34.717], ["Rh", 5.493, 5.278, 34.717], ["Rh", 6.203, 7.851, 34.717], ["Rh", 6.664, 0.774, 34.717], ["Rh", 7.374, 3.347, 34.717], ["Rh", 8.084, 5.921, 34.717], ["Rh", 8.794, 8.495, 34.717], ["Rh", 9.256, 1.417, 34.717], ["Rh", 0.31, 3.991, 34.717], ["Rh", 1.02, 6.564, 34.717], ["Rh", 1.73, 9.138, 34.717], ["Rh", 2.191, 2.06, 34.717], ["W", 5.594, 5.862, 17.494], ["W", 1.67, 7.756, 17.559], ["W", 7.49, 9.549, 17.487], ["W", 3.422, 1.826, 17.433], ["W", 8.972, 3.657, 17.435], ["N", 7.27, 4.744, 17.845], ["N", 3.792, 5.329, 18.028], ["N", 9.395, 8.609, 17.783], ["N", 5.324, 0.927, 17.901], ["N", 1.386, 2.75, 17.806], ["W", 6.252, 2.742, 17.539], ["W", 2.088, 4.583, 17.424], ["W", 8.456, 6.775, 17.652], ["W", 4.619, 8.765, 17.689], ["W", 0.513, 0.902, 17.693], ["W", 4.307, 3.857, 19.315], ["W", 0.555, 5.718, 19.381], ["W", 6.463, 7.676, 19.411], ["W", 2.656, 9.613, 19.412], ["W", 8.242, 1.832, 19.383], ["N", 7.461, 9.616, 19.658], ["N", 3.415, 1.913, 19.638], ["N", 9.225, 3.791, 19.64], ["N", 5.491, 5.711, 19.802], ["N", 1.633, 7.647, 19.707], ["W", 5.323, 0.942, 19.929], ["W", 1.479, 2.86, 19.85], ["W", 7.378, 4.806, 19.867], ["W", 3.497, 6.658, 19.559], ["W", 9.387, 8.659, 19.827], ["W", 6.365, 2.917, 21.659], ["W", 2.484, 4.768, 21.35], ["W", 8.382, 6.714, 21.368], ["W", 4.539, 8.632, 21.288], ["W", 0.475, 0.915, 21.391], ["N", 8.229, 1.927, 21.511], ["N", 4.371, 3.863, 21.416], ["N", 0.637, 5.783, 21.578], ["N", 6.446, 7.661, 21.579], ["N", 2.649, 9.61, 21.56], ["W", 7.454, 9.613, 21.806], ["W", 3.399, 1.898, 21.806], ["W", 9.307, 3.856, 21.837], ["W", 5.554, 5.717, 21.903], ["W", 1.619, 7.742, 21.835], ["W", 5.243, 0.809, 23.529], ["W", 1.407, 2.8, 23.565], ["W", 7.774, 4.991, 23.794], ["W", 3.609, 6.831, 23.679], ["W", 9.349, 8.672, 23.524], ["N", 8.475, 6.824, 23.412], ["N", 4.537, 8.647, 23.316], ["N", 0.467, 0.965, 23.437], ["N", 6.07, 4.245, 23.189], ["N", 2.592, 4.831, 23.372], ["W", 6.439, 7.748, 23.785], ["W", 2.373, 0.024, 23.73], ["W", 8.191, 1.817, 23.659], ["W", 4.268, 3.712, 23.723], ["W", 0.889, 5.916, 23.783], ["Rh", 0.614, 8.017, 25.817], ["Rh", 9.499, 5.455, 25.987], ["Rh", 8.816, 2.947, 25.838], ["Rh", 8.161, 0.331, 25.844], ["Rh", 7.66, 7.414, 25.964], ["Rh", 6.911, 4.814, 26.071], ["Rh", 6.28, 2.211, 25.52], ["Rh", 5.801, 9.352, 25.868], ["Rh", 5.068, 6.746, 25.894], ["Rh", 4.367, 4.201, 26.03], ["Rh", 3.679, 1.634, 25.584], ["Rh", 3.211, 8.664, 25.919], ["Rh", 2.46, 6.117, 25.947], ["Rh", 1.755, 3.579, 25.945], ["Rh", 1.118, 0.989, 25.866], ["Rh", 0.993, 6.558, 28.179], ["Rh", 0.301, 3.969, 28.165], ["Rh", 9.23, 1.395, 28.118], ["Rh", 8.797, 8.479, 28.132], ["Rh", 8.046, 5.911, 28.206], ["Rh", 7.362, 3.314, 28.138], ["Rh", 6.65, 0.767, 28.084], ["Rh", 6.194, 7.837, 28.164], ["Rh", 5.459, 5.286, 28.217], ["Rh", 4.774, 2.676, 28.107], ["Rh", 4.059, 0.116, 28.101], ["Rh", 3.603, 7.185, 28.187], ["Rh", 2.871, 4.627, 28.18], ["Rh", 2.185, 2.035, 28.086], ["Rh", 1.714, 9.12, 28.124], ["Rh", 1.395, 5.051, 30.368], ["Rh", 0.688, 2.471, 30.337], ["Rh", 9.89, 9.565, 30.336], ["Rh", 9.176, 6.988, 30.36], ["Rh", 8.462, 4.399, 30.358], ["Rh", 7.751, 1.832, 30.331], ["Rh", 7.299, 8.924, 30.335], ["Rh", 6.585, 6.343, 30.383], ["Rh", 5.871, 3.75, 30.347], ["Rh", 5.165, 1.193, 30.319], ["Rh", 4.71, 8.28, 30.339], ["Rh", 3.985, 5.692, 30.385], ["Rh", 3.275, 3.111, 30.334], ["Rh", 2.574, 0.556, 30.326], ["Rh", 2.111, 7.639, 30.348], ["Rh", 9.244, 1.557, 15.401], ["Rh", 0.36, 4.119, 15.231], ["Rh", 1.042, 6.627, 15.381], ["Rh", 1.698, 9.243, 15.374], ["Rh", 2.199, 2.16, 15.255], ["Rh", 2.948, 4.76, 15.147], ["Rh", 3.579, 7.363, 15.698], ["Rh", 4.058, 0.222, 15.35], ["Rh", 4.792, 2.828, 15.323], ["Rh", 5.491, 5.373, 15.187], ["Rh", 6.18, 7.94, 15.633], ["Rh", 6.648, 0.91, 15.299], ["Rh", 7.399, 3.457, 15.271], ["Rh", 8.103, 5.996, 15.272], ["Rh", 8.74, 8.584, 15.35], ["Rh", 8.866, 3.016, 13.039], ["Rh", 9.557, 5.605, 13.053], ["Rh", 0.628, 8.179, 13.099], ["Rh", 1.062, 1.095, 13.086], ["Rh", 1.812, 3.663, 13.011], ["Rh", 2.497, 6.26, 13.08], ["Rh", 3.209, 8.808, 13.133], ["Rh", 3.665, 1.738, 13.054], ["Rh", 4.4, 4.289, 13.001], ["Rh", 5.085, 6.898, 13.111], ["Rh", 5.8, 9.458, 13.116], ["Rh", 6.256, 2.389, 13.031], ["Rh", 6.988, 4.947, 13.037], ["Rh", 7.674, 7.539, 13.13], ["Rh", 8.144, 0.454, 13.093], ["Rh", 8.464, 4.524, 10.85], ["Rh", 9.171, 7.104, 10.881], ["Rh", 9.625, 0.009, 10.881], ["Rh", 0.682, 2.587, 10.858], ["Rh", 1.396, 5.176, 10.86], ["Rh", 2.108, 7.742, 10.887], ["Rh", 2.56, 0.651, 10.883], ["Rh", 3.274, 3.231, 10.834], ["Rh", 3.988, 5.824, 10.871], ["Rh", 4.694, 8.381, 10.898], ["Rh", 5.149, 1.294, 10.879], ["Rh", 5.874, 3.882, 10.832], ["Rh", 6.583, 6.463, 10.884], ["Rh", 7.285, 9.018, 10.891], ["Rh", 7.747, 1.935, 10.869]]}, "run_times": ["r²SCAN relaxation of a bulk crystal, in our DFT code (1 atoms): 6 s on 8 vCPUs (AMD EPYC).", "r²SCAN relaxation of a bulk crystal, in our DFT code (6 atoms): 13 s on 16 vCPUs (AMD EPYC).", "r²SCAN relaxation of the bulk crystals on their common plane lattice, in our DFT code (1 atoms): 153 s on 16 vCPUs (AMD EPYC).", "search for the stack's forms with the learned potentials PET-MAD-XS and PET-MAD, 4 runs (210 atoms): 1,149 to 2,025 s each on 16 vCPUs (AMD EPYC, Intel Xeon).", "r²SCAN relaxation of the stack, in our DFT code, 7 runs (209 to 210 atoms): 61 to 140 s each on one H200.", "r²SCAN single point of a strained bulk crystal, in our DFT code (1 atoms): 74 s on 16 vCPUs (AMD EPYC).", "r²SCAN single point, in our DFT code, 3 runs (75 to 210 atoms): 109 to 382 s each on one H200.", "r²SCAN relaxation of one of the parted halves, in our DFT code, 2 runs (75 to 135 atoms): 12 to 35 s each on one H200.", "PBEsol relaxation of a bulk crystal, in our DFT code (1 atoms): 5 s on 8 vCPUs (AMD EPYC).", "PBEsol single point, in our DFT code, 3 runs (75 to 210 atoms): 20 to 61 s each on one H200.", "RPBE relaxation of a bulk crystal, in our DFT code (1 atoms): 5 s on 8 vCPUs (AMD EPYC).", "RPBE single point, in our DFT code, 3 runs (75 to 210 atoms): 23 to 59 s each on one H200.", "r²SCAN transmission in our DFT code (360 atoms): 252 s on one H200.", "PBEsol transmission in our DFT code (360 atoms): 256 s on one H200.", "LAK transmission in our DFT code (360 atoms): 300 s on one H200."]}